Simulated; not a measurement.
{"material": "amorphous Ta₅₆Pb₂₉Ti₈Ge₇ oxide", "family": "optical oxide films and glasses", "design": {"base": "Ta", "second": "Ti", "second_percent": 8, "third": "Pb", "third_percent": 29, "fourth": "Ge", "fourth_percent": 7}, "nominal_atomic_percent": {"Ge": 2.34, "O": 66.56, "Pb": 9.7, "Ta": 18.73, "Ti": 2.68}, "method": "One cell of this glass, which learned potentials quenched from the melt and DFT then relaxed. One cell's values scatter about the glass's. Springs kept the hot anions from pairing. So fast a quench leaves more disorder than a real glass has, and the composition may really crystallise or unmix. VASP then calculated the cells in r²SCAN+rVV10 at one k-point, without spin. A learned potential proposes how the ions follow a strain or a field, and directions in which it slides are pinned. That can leave one cell's modulus a fifth too high. The moduli are Voigt's averages, an upper bound. Neighbours are counted within 1.32 times the cation's usual distance to its three nearest anions, and their means are over the cations. The mean bond length averages each kind of bond's median. The formation energy is from the elements' crystals and molecules, with no correction. The electrons' responses are plain r²SCAN's. The spectrum is of independent electrons on a finer mesh, with the empty bands raised by HSE06's shift. Tauc's line is fitted where α is 30,000 to 200,000 per cm, and no gap is given where it ends well below the cells' lowest transitions. The index is at 633 nm, from ε∞ in a finite field, with that spectrum's dispersion.", "check_against_measurements": {"summary": "Against measurements on dense films and bulk glasses of oxides and oxynitrides, this method's mean error, and its root-mean-square error in a change, were: density 1% low and 5% (45 cases); Young's modulus 18% low and 21% (29 cases); index 1% high and 3% (34 cases); dielectric constant κ 3% low and 37% (76 cases); Tauc gap 13% low and 23% (31 cases, and 1 with no value). Over amorphous materials of all sorts, they were 1% high and 2% for 50 bond lengths, and 1% high and 13% for 53 coordination numbers. No formation energy or thermal conductivity was compared.", "properties": {"density": {"bar": "met", "least_change_taken_as_resolved": "12%"}, "Young's modulus": {"bar": "missed, with an error in a change of 21% (23% among films), against a bar of 11% and 64% for predicting no change", "least_change_taken_as_resolved": "26%"}, "refractive index": {"bar": "missed, with an error in a change of 4.1% among films, against a bar of 3.5% and 19% for predicting no change", "least_change_taken_as_resolved": "7%"}, "dielectric constant κ": {"bar": "missed, with an error in a change of 37% (45% among films), against a bar of 15% and 90% for predicting no change", "least_change_taken_as_resolved": "57%"}, "Tauc gap": {"bar": "missed, with an error in a change of 23%, against a bar of 9% and 39% for predicting no change", "least_change_taken_as_resolved": "26%"}, "mean bond length": {"bar": "missed, with an error in a change of 2.7% among films, against a bar of 2% and 22% for predicting no change", "least_change_taken_as_resolved": "4%"}, "mean coordination number": {"bar": "missed, with an error in a change of 13% (15% among films), against a bar of 10% and 69% for predicting no change", "least_change_taken_as_resolved": "17%"}}}, "atoms_in_the_cell": {"Ge": 2, "O": 68, "Pb": 10, "Ta": 20, "Ti": 2}, "density_g_per_cm3": 7.645, "youngs_modulus_gpa": 74.004, "mean_coordination": 5.941, "mean_bond_length_angstrom": 2.164, "formation_energy_ev_per_atom": -2.659, "static_dielectric_constant": 21.275, "refractive_index": 2.15, "tauc_gap_ev": 4.168, "bulk_modulus_gpa": 54.986, "shear_modulus_gpa": 29.006, "electronic_dielectric_constant": 4.413, "hse06_gap_between_levels_at_gamma_ev": 4.17, "failures": [], "structure_from_the_learned_potential": {"cubic_cell_side_angstrom": 11.543, "positions_angstrom": {"Ge": [[8.543, 1.691, 8.983], [5.737, 6.432, 7.945]], "O": [[11.124, 0.049, 11.224], [1.559, 6.186, 8.341], [3.138, 1.301, 11.371], [3.861, 10.043, 10.3], [7.379, 3.059, 5.245], [6.147, 3.589, 7.567], [3.185, 6.038, 10.803], [6.514, 3.199, 11.407], [11.067, 2.006, 5.668], [10.393, 1.941, 8.987], [3.079, 5.298, 1.97], [8.994, 9.325, 8.851], [8.34, 1.219, 7.237], [1.384, 0.88, 9.149], [11.086, 7.15, 5.01], [0.095, 6.965, 11.115], [10.851, 11.059, 7.526], [6.662, 10.161, 8.851], [2.281, 3.387, 7.948], [7.124, 1.725, 2.137], [1.912, 9.186, 3.767], [1.057, 9.891, 0.88], [5.863, 5.82, 6.253], [2.325, 0.577, 6.101], [8.897, 1.058, 4.357], [5.008, 7.962, 8.511], [0.133, 4.959, 6.34], [10.355, 11.044, 2.627], [2.902, 8.066, 1.344], [9.748, 2.265, 1.914], [5.897, 5.447, 0.963], [8.915, 6.036, 10.779], [6.674, 1.517, 9.275], [6.426, 5.501, 9.52], [0.001, 9.687, 9.486], [7.895, 7.057, 1.335], [4.657, 2.815, 1.896], [7.373, 8.15, 10.3], [9.361, 3.758, 7.063], [7.361, 7.244, 7.629], [7.952, 4.487, 2.36], [5.252, 7.589, 11.289], [10.599, 7.115, 7.805], [9.707, 3.88, 4.492], [8.313, 3.382, 9.494], [7.758, 7.135, 4.077], [1.764, 0.234, 2.961], [4.323, 3.443, 9.808], [9.602, 8.974, 11.329], [5.248, 7.284, 2.595], [2.238, 6.641, 5.37], [4.549, 2.663, 5.632], [5.864, 4.766, 3.804], [0.262, 4.013, 3.188], [9.245, 9.015, 6.423], [4.242, 10.52, 2.214], [10.625, 8.347, 1.892], [6.609, 9.792, 6.17], [6.454, 10.181, 11.355], [4.195, 5.516, 8.141], [1.836, 3.621, 10.398], [8.75, 11.087, 0.708], [7.452, 10.582, 3.102], [2.034, 3.161, 5.172], [8.947, 0.12, 9.72], [3.866, 1.394, 8.216], [0.81, 8.782, 6.861], [10.374, 5.458, 1.543]], "Pb": [[2.424, 3.091, 1.646], [0.647, 11.127, 5.045], [1.793, 8.47, 10.464], [1.301, 6.941, 3.26], [5.633, 9.449, 3.921], [5.175, 0.478, 0.739], [9.501, 8.797, 4.069], [5.968, 0.346, 7.329], [9.083, 6.102, 6.215], [10.392, 4.347, 9.052]], "Ta": [[3.985, 6.601, 1.045], [6.793, 6.203, 2.815], [2.993, 2.183, 6.614], [0.257, 3.64, 5.048], [5.866, 4.027, 5.62], [6.213, 3.42, 9.469], [5.356, 9.09, 10.031], [8.18, 10.08, 10.546], [2.371, 10.193, 2.296], [8.491, 0.483, 2.578], [2.787, 2.068, 9.76], [9.078, 2.336, 5.851], [2.761, 5.063, 9.218], [0.84, 6.873, 6.502], [10.12, 7.031, 0.507], [9.808, 3.94, 2.575], [7.101, 6.519, 11.147], [11.22, 0.191, 9.296], [10.665, 9.059, 7.848], [10.666, 10.25, 0.97]], "Ti": [[7.62, 9.043, 7.418], [6.29, 3.383, 1.619]]}}, "structure_relaxed_by_dft": {"cubic_cell_side_angstrom": 11.51, "positions_angstrom": {"Ge": [[8.51, 1.709, 8.972], [5.712, 6.412, 7.902]], "O": [[11.112, 0.048, 11.194], [1.555, 6.196, 8.306], [3.073, 1.315, 11.362], [3.862, 10.065, 10.297], [7.383, 3.085, 5.229], [6.076, 3.56, 7.537], [3.183, 6.016, 10.773], [6.437, 3.196, 11.396], [11.054, 2.008, 5.692], [10.357, 1.964, 8.968], [3.055, 5.253, 1.972], [8.969, 9.302, 8.823], [8.315, 1.211, 7.227], [1.358, 0.9, 9.092], [11.064, 7.12, 4.984], [0.124, 6.937, 11.049], [10.816, 11.011, 7.495], [6.649, 10.149, 8.845], [2.279, 3.395, 7.886], [7.108, 1.721, 2.124], [1.885, 9.2, 3.777], [1.084, 9.864, 0.873], [5.857, 5.794, 6.205], [2.311, 0.54, 6.082], [8.891, 1.073, 4.346], [4.99, 7.956, 8.473], [0.145, 4.932, 6.336], [10.343, 11.016, 2.63], [2.894, 8.037, 1.375], [9.729, 2.235, 1.876], [5.868, 5.431, 0.963], [8.896, 6.054, 10.715], [6.645, 1.51, 9.27], [6.4, 5.482, 9.492], [0.005, 9.656, 9.468], [7.88, 7.031, 1.327], [4.634, 2.764, 1.948], [7.344, 8.135, 10.255], [9.332, 3.767, 7.056], [7.35, 7.207, 7.61], [7.944, 4.477, 2.359], [5.247, 7.566, 11.264], [10.564, 7.068, 7.78], [9.715, 3.86, 4.472], [8.264, 3.401, 9.485], [7.701, 7.157, 4.084], [1.761, 0.294, 2.916], [4.276, 3.459, 9.785], [9.574, 8.944, 11.299], [5.228, 7.249, 2.59], [2.257, 6.58, 5.333], [4.555, 2.576, 5.58], [5.836, 4.717, 3.751], [0.28, 3.994, 3.146], [9.221, 8.972, 6.407], [4.245, 10.508, 2.231], [10.624, 8.314, 1.875], [6.599, 9.777, 6.162], [6.433, 10.142, 11.35], [4.174, 5.508, 8.098], [1.772, 3.625, 10.327], [8.735, 11.054, 0.716], [7.442, 10.557, 3.119], [2.053, 3.124, 5.106], [8.926, 0.132, 9.702], [3.85, 1.396, 8.196], [0.832, 8.744, 6.859], [10.358, 5.429, 1.511]], "Pb": [[2.374, 2.978, 1.733], [0.607, 11.106, 5.05], [1.815, 8.459, 10.421], [1.296, 6.921, 3.204], [5.618, 9.402, 3.924], [5.149, 0.489, 0.706], [9.472, 8.784, 4.063], [5.943, 0.364, 7.286], [9.037, 6.056, 6.189], [10.386, 4.376, 9.056]], "Ta": [[3.966, 6.555, 1.053], [6.783, 6.183, 2.814], [2.984, 2.158, 6.577], [0.275, 3.632, 5.023], [5.83, 3.992, 5.59], [6.176, 3.414, 9.452], [5.337, 9.079, 10.0], [8.15, 10.054, 10.524], [2.374, 10.192, 2.304], [8.483, 0.486, 2.566], [2.755, 2.076, 9.733], [9.065, 2.33, 5.851], [2.736, 5.048, 9.188], [0.856, 6.841, 6.461], [10.109, 7.002, 0.475], [9.803, 3.911, 2.548], [7.06, 6.503, 11.114], [11.165, 0.201, 9.267], [10.648, 9.007, 7.839], [10.657, 10.21, 0.971]], "Ti": [[7.604, 9.011, 7.4], [6.247, 3.376, 1.658]]}}, "run_times": ["melt and quench on the learned potential PET-MAD-S 1.6 (with VASP's single points, to correct its pressure), 6 runs (96 to 102 atoms): 8,726 to 9,168 s each on 4 vCPUs (AMD EPYC).", "r²SCAN+rVV10 relaxation in VASP, 6 runs (96 to 102 atoms): 1,599 to 7,457 s each on 16 vCPUs (AMD EPYC).", "r²SCAN response to a field in VASP, 4 runs (96 to 102 atoms): 2,172 to 2,923 s each on 16 vCPUs (AMD EPYC).", "r²SCAN response to a field in VASP (again, by damped steps, as the Born charges had missed their sum rule), 4 runs (96 to 102 atoms): 2,531 to 4,950 s each on 16 vCPUs (AMD EPYC, Intel Xeon).", "r²SCAN+rVV10 force constants in VASP, 4 runs (96 to 102 atoms): 1,042 to 2,173 s each on 16 vCPUs (AMD EPYC, Intel Xeon).", "r²SCAN+rVV10 elastic constants in VASP, 6 runs (96 to 102 atoms): 1,098 to 3,086 s each on 16 vCPUs (AMD EPYC).", "HSE06 levels in VASP, 4 runs (96 to 102 atoms): 269 to 531 s each on 16 vCPUs (AMD EPYC).", "r²SCAN optical spectrum in VASP, 4 runs (96 to 102 atoms): 415 to 1,358 s each on 16 vCPUs (AMD EPYC)."]}